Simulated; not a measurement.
{"series": "Grain boundaries in Ag (fcc): the misorientation of the (114) twin, on other planes through [1-10]", "what_changes": "the plane's inclination to (114)", "about": "These values are gathered from the members' own records, and the series may have further members that aren't given here. A pair of members is compared in the methods that have both. The methods disagree on it if two put it in opposite orders, each by more than any stated margin, and it's otherwise too close to tell if one is within that margin. Signs are counted likewise. A percentage is null where the mean size is within the margin. Agreement between methods doesn't show that they're right.", "quantities": [{"quantity": "the boundary's energy, in J/m²", "methods_and_checks": ["DFT at 0 K in the DFT code, on the lowest form that a search with potentials found, but for any that was set aside. r²SCAN relaxed it, and PBEsol and RPBE are single points, scaled to their own bulk volumes. The parted faces keep the boundary's repeat, with no larger reconstruction, and may keep part of the boundary. This sort missed its lab check, of clean boundaries in metals. The median of three of our higher-energy boundaries stood for a polycrystal. The energies were measured hot, and ours are at 0 K. Works of separation are unchecked."], "members": [{"member": "0.0°, Σ9 (114)[1-10] symmetric tilt boundary", "note": "Few or none of the search's random starts led straight to this form, so a lower one may well exist. The grains are distorted even in their middles (an atom's neighbours lie up to 0.18 Å from their places), so the two boundaries interact. ", "r²SCAN": 0.35, "PBEsol": 0.43, "RPBE": 0.278}, {"member": "35.3°, Σ9 (111)/(-1-15)[1-10] asymmetric tilt boundary", "note": "The grains are distorted even in their middles (an atom's neighbours lie up to 0.14 Å from their places), so the two boundaries interact. ", "r²SCAN": 0.416, "PBEsol": 0.503, "RPBE": 0.331}, {"member": "64.8°, Σ9 (771)/(-5-57)[1-10] asymmetric tilt boundary", "note": "A lower candidate was set aside, since its grains had distorted to their middles or its relaxation hadn't ended.", "r²SCAN": 0.467, "PBEsol": 0.568, "RPBE": 0.366}, {"member": "90.0°, Σ9 (221)[1-10] symmetric tilt boundary", "r²SCAN": 0.464, "PBEsol": 0.569, "RPBE": 0.361}], "agreement": {"margin": 0.02, "all methods": {"on_each_member's_sign": {"agree": 4, "disagree": 0}, "on_each_pair's_order": {"agree": 5, "disagree": 0, "too_close_to_tell": 1}}, "PBEsol against r²SCAN": {"on_each_member's_sign": {"agree": 4, "disagree": 0}, "on_each_pair's_order": {"agree": 5, "disagree": 0, "too_close_to_tell": 1}, "mean_difference": 0.0932, "mean_absolute_difference_as_percent_of_the_mean_size": 22.0, "mean_absolute_difference_in_changes_between_members_as_percent_of_their_mean_size": 22.3}, "RPBE against r²SCAN": {"on_each_member's_sign": {"agree": 4, "disagree": 0}, "on_each_pair's_order": {"agree": 5, "disagree": 0, "too_close_to_tell": 1}, "mean_difference": -0.0902, "mean_absolute_difference_as_percent_of_the_mean_size": 21.3, "mean_absolute_difference_in_changes_between_members_as_percent_of_their_mean_size": 27.3}}}, {"quantity": "the work of separation, in J/m²", "methods_and_checks": ["DFT at 0 K in the DFT code, on the lowest form that a search with potentials found, but for any that was set aside. r²SCAN relaxed it, and PBEsol and RPBE are single points, scaled to their own bulk volumes. The parted faces keep the boundary's repeat, with no larger reconstruction, and may keep part of the boundary. This sort missed its lab check, of clean boundaries in metals. The median of three of our higher-energy boundaries stood for a polycrystal. The energies were measured hot, and ours are at 0 K. Works of separation are unchecked."], "members": [{"member": "0.0°, Σ9 (114)[1-10] symmetric tilt boundary", "note": "Few or none of the search's random starts led straight to this form, so a lower one may well exist. The grains are distorted even in their middles (an atom's neighbours lie up to 0.18 Å from their places), so the two boundaries interact. ", "r²SCAN": 1.84, "PBEsol": 2.02, "RPBE": 1.1}, {"member": "35.3°, Σ9 (111)/(-1-15)[1-10] asymmetric tilt boundary", "note": "The grains are distorted even in their middles (an atom's neighbours lie up to 0.14 Å from their places), so the two boundaries interact. ", "r²SCAN": 1.6, "PBEsol": 1.74, "RPBE": 0.91}, {"member": "64.8°, Σ9 (771)/(-5-57)[1-10] asymmetric tilt boundary", "note": "A lower candidate was set aside, since its grains had distorted to their middles or its relaxation hadn't ended.", "r²SCAN": 1.6, "PBEsol": 1.72, "RPBE": 0.9}, {"member": "90.0°, Σ9 (221)[1-10] symmetric tilt boundary", "r²SCAN": 1.58, "PBEsol": 1.69, "RPBE": 0.89}], "agreement": {"margin": 0.04, "all methods": {"on_each_member's_sign": {"agree": 4, "disagree": 0}, "on_each_pair's_order": {"agree": 3, "disagree": 0, "too_close_to_tell": 3}}, "PBEsol against r²SCAN": {"on_each_member's_sign": {"agree": 4, "disagree": 0}, "on_each_pair's_order": {"agree": 3, "disagree": 0, "too_close_to_tell": 3}, "mean_difference": 0.137, "mean_absolute_difference_as_percent_of_the_mean_size": 8.3, "mean_absolute_difference_in_changes_between_members_as_percent_of_their_mean_size": 29.5}, "RPBE against r²SCAN": {"on_each_member's_sign": {"agree": 4, "disagree": 0}, "on_each_pair's_order": {"agree": 3, "disagree": 0, "too_close_to_tell": 3}, "mean_difference": -0.705, "mean_absolute_difference_as_percent_of_the_mean_size": 42.6, "mean_absolute_difference_in_changes_between_members_as_percent_of_their_mean_size": 20.5}}}, {"quantity": "the excess volume, in Å³/Å²", "methods_and_checks": ["DFT at 0 K in the DFT code, on the lowest form that a search with potentials found, but for any that was set aside. r²SCAN relaxed it, and PBEsol and RPBE are single points, scaled to their own bulk volumes. The parted faces keep the boundary's repeat, with no larger reconstruction, and may keep part of the boundary. This sort missed its lab check, of clean boundaries in metals. The median of three of our higher-energy boundaries stood for a polycrystal. The energies were measured hot, and ours are at 0 K. Works of separation are unchecked."], "members": [{"member": "0.0°, Σ9 (114)[1-10] symmetric tilt boundary", "note": "Few or none of the search's random starts led straight to this form, so a lower one may well exist. The grains are distorted even in their middles (an atom's neighbours lie up to 0.18 Å from their places), so the two boundaries interact. ", "r²SCAN": 0.13}, {"member": "35.3°, Σ9 (111)/(-1-15)[1-10] asymmetric tilt boundary", "note": "The grains are distorted even in their middles (an atom's neighbours lie up to 0.14 Å from their places), so the two boundaries interact. ", "r²SCAN": 0.23}, {"member": "64.8°, Σ9 (771)/(-5-57)[1-10] asymmetric tilt boundary", "note": "A lower candidate was set aside, since its grains had distorted to their middles or its relaxation hadn't ended.", "r²SCAN": 0.29}, {"member": "90.0°, Σ9 (221)[1-10] symmetric tilt boundary", "r²SCAN": 0.3}]}]}